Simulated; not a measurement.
{"formula": "Rb4MgCdSn2", "space_group": "C2/m", "property": "Mössbauer parameters", "of": {"nucleus": "119Sn"}, "method": {"name": "r²SCAN", "program": "dft", "known_error": "In our tests its isomer shifts missed 27 measured ones by 0.12 mm/s on average, and its splittings were typically a quarter off, and too large for tin(II)."}, "notes": ["The parameters are for atoms at rest. Velocities are for the γ ray of 23.87 keV. The splitting has the sign of eQVzz, for the excited level's tabulated quadrupole moment Q of −132 mb (Stone, IAEA, INDC(NDS)-0833, 2021).", "The isomer shift is against CaSnO₃ or SnO₂, from the density at the nucleus by a straight line that is fitted to the measured shifts of 27 sites. How well it ranks similar crystals hasn't been tested.", "Spin–orbit coupling is left out, which can move the gradients at and beside Sn. In our tests it moved some heavy elements' by next to nothing, and Bi's in Bi₂Se₃ by over half."], "caution": "The crystal's structure or ground state is in some doubt; see the notes after the results.", "structure": {"cell": {"a": 8.902, "b": 11.492, "c": 6.648, "beta": 90.23}, "sites": [["Rb", "8j", 0.1393, 0.3303, 0.7468], ["Mg", "2a", 0, 0, 0], ["Cd", "2c", 0, 0, 0.5], ["Sn", "4i", 0.2507, 0, 0.7508]], "relaxed_in": "r²SCAN", "starting_structure": "a calculated one from the Open Quantum Materials Database"}, "values": {"sites": {"Sn": {"isomer_shift_mm_per_s": 2.07, "quadrupole_splitting_mm_per_s": -0.43, "Vzz_1e21_V_per_m2": 5.16, "asymmetry": 0.12, "Vzz_axis": "towards a neighbouring Cd"}}}, "ground_state": {"method": "r²SCAN", "program": "dft", "energy_above_hull_meV_per_atom": 0, "magnetic_order": "none"}, "notes_on_the_results": {"notes": ["By Löwdin's projections, Sn's valence shell holds 1.74 s and 4.03 p electrons, of which the p orbital along the axis of Vzz holds 1.26 electrons, and the two across it 1.38 each on average. These counts move charge from anions to cations, so they compare only between sites with like neighbours, and to about 0.03 electron. In our tests an imbalance of under 0.2 electron followed the gradient poorly. In a few test crystals an s electron was worth about +3.6 mm/s of shift, and a p electron −0.4.", "The remaining notes are on the crystal's structure and ground state.", "In r²SCAN, a gap as narrow as this crystal's is often half the real one, or less."]}, "run_times": {"this_property": ["r²SCAN single point with electric field gradients (8 atoms, 144 k-points): 29 s on 4 vCPUs (Intel Xeon).", "r²SCAN single point (8 atoms, 144 k-points): 40 s on 4 vCPUs (Intel Xeon).", "Together these used 4.6 vCPU-minutes."]}}